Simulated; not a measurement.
{"material": "amorphous Zr₀.₈Hf₀.₂O₁.₄₅N₀.₃₆ on SiGe", "family": "amorphous insulators on silicon, germanium and other cubic channels", "design": {"channel": "SiGe", "host": "Zr", "guest": "Hf", "share": 0.2, "nitrogen": 0.2}, "what": "one periodic stack of amorphous Zr₀.₈Hf₀.₂O₁.₄₅N₀.₃₆ and SiGe(001), with two interfaces", "formula": "Hf8Zr33Ge44N18O71Si44", "method": "A stack is periodic, with two abrupt interfaces on SiGe(001), and has no native oxide, interlayer, hydrogen or fixed charge. The insulator has just enough extra anions to take the electrons of the faces' cut bonds. The channel is an unstrained, ordered cell of eight atoms, and not a random alloy. The insulator was melted and quenched between the faces by the learned potential PET-MAD, with every mass set to 25 u, under restraints that keep the channel whole, its back bonds free of anions, the anions apart and the film unpolarised. Then r²SCAN relaxed it for up to about eight steps at one k-point, with the channel's inner planes held, and lined up the two sides by the potentials at their atoms. The insulator's edges are medians over 6 cells of the glass alone, which PET-MAD quenched and r²SCAN relaxed. They are from PBE0 with 1/ε∞ of exact exchange, in one snapshot of PET-MAD's zero-point and 300 K vibrations. The channel's edges are HSE06's at r²SCAN's lattice, with the valence edge raised as spin–orbit coupling raises r²SCAN's. The code is our DFT code, but for the channel's lattice and spin–orbit shift and the glass's ε∞, which are VASP's.", "check_against_measurements": {"summary": "This method failed its check, against internal photoemission from one group on 12 channels and photoemission from seven groups on silicon. Between channels, a change in the insulator's conduction edge over the channel's valence edge was 0.68 eV off (root mean square), where 0.5 was allowed and predicting no change gives 0.70. A change of insulator was 0.69 eV off for electrons, against 0.64, and 0.87 for holes, against 0.92. Without silica, both were about twice as far off as predicting no change. Against internal photoemission, the conduction edges of insulators other than silica lay 0.5 eV too low on silicon, on average, and 0.5 eV too high on germanium. Barriers for holes were 0.7 eV too high on average, and Al₂O₃'s and HfO₂'s on silicon 0.9 to 2.3 eV too high. Nine of the alloy channels weren't compared, SiGe among them. The channel's gap, which the barrier for electrons subtracts, is unchecked, as are the density, the permittivity and the bonds.", "properties": {}}, "caveats": ["The potential feels no long-range field, and it sets where the ions near the interface end up, and so the interface's dipole. Melting eight pairs again in r²SCAN moved their mean barriers by up to 0.7 eV, and the standard errors leave that out.", "A stack has a gap if r²SCAN gives it over 0.3 eV at its one k-point. The others are averaged in, and the mean is unsound if they are the majority.", "By our own rule, a cell is partly crystallised if its cations' strongest Bragg peak is over half a perfect crystal's. Glassy ones have 0.15 to 0.4 of it, and some lie between.", "The hybrid's gaps of these glasses can miss those of real films by about 2 eV either way. Silica's is 9.9 eV against a measured 8.9 (Afanas'ev and Stesmans, 2000)."], "this_stack": {"electron_barrier_ev": 1.319, "hole_barrier_ev": 2.258, "r2scan_gap_at_one_k_point_ev": 1.022}, "mean_of_all_stacks": {"electron_barrier_ev": 1.358, "hole_barrier_ev": 2.217, "percent_with_a_gap": 100.0}, "partly_crystallised": false, "strongest_bragg_peak_of_the_cations": 0.271, "mean_atom_of_the_channel_faces": {"bonds_to_insulator_anions": 2.0, "bonds_to_insulator_cations": 0.062, "bonds_along_the_face": 0.0, "share_with_under_four_bonds": 0.0}, "largest_force_left_ev_angstrom": 0.213, "quench_ps": 14.1, "structure_from_learned_potential": {"lattice_angstrom": [[11.106, 0.0, 0.0], [0.0, 11.106, 0.0], [0.0, 0.0, 29.904]], "sites_fractional": [["Si", 0.9785, 0.9738, 0.4613], ["Ge", 0.258, 0.2861, 0.4684], ["Si", 0.964, 0.4905, 0.4672], ["Ge", 0.2644, 0.775, 0.4622], ["Si", 0.4776, 0.9886, 0.4611], ["Ge", 0.7605, 0.2743, 0.473], ["Si", 0.4824, 0.4874, 0.4741], ["Ge", 0.7693, 0.7748, 0.4559], ["Si", 0.113, 0.3887, 0.4214], ["Ge", 0.3712, 0.1356, 0.4196], ["Si", 0.1177, 0.8751, 0.4151], ["Ge", 0.3823, 0.6235, 0.4218], ["Si", 0.6151, 0.3787, 0.4239], ["Ge", 0.8741, 0.128, 0.4219], ["Si", 0.617, 0.8839, 0.4152], ["Ge", 0.8765, 0.6232, 0.4143], ["Si", 0.0035, 0.251, 0.3743], ["Ge", 0.2459, 0.0052, 0.3721], ["Si", 0.0031, 0.7465, 0.3699], ["Ge", 0.2466, 0.5042, 0.3737], ["Si", 0.5033, 0.2522, 0.3735], ["Ge", 0.7472, 0.0072, 0.3717], ["Si", 0.5032, 0.7469, 0.3722], ["Ge", 0.7403, 0.4978, 0.3727], ["Si", 0.1223, 0.125, 0.325], ["Ge", 0.3778, 0.375, 0.325], ["Si", 0.1223, 0.625, 0.325], ["Ge", 0.3778, 0.875, 0.325], ["Si", 0.6223, 0.125, 0.325], ["Ge", 0.8778, 0.375, 0.325], ["Si", 0.6223, 0.625, 0.325], ["Ge", 0.8778, 0.875, 0.325], ["Si", 0.0027, 0.0, 0.2785], ["Ge", 0.2472, 0.25, 0.2785], ["Si", 0.0027, 0.5, 0.2785], ["Ge", 0.2472, 0.75, 0.2785], ["Si", 0.5027, 0.0, 0.2785], ["Ge", 0.7472, 0.25, 0.2785], ["Si", 0.5027, 0.5, 0.2785], ["Ge", 0.7472, 0.75, 0.2785], ["Si", 0.1223, 0.375, 0.2321], ["Ge", 0.3778, 0.125, 0.2321], ["Si", 0.1223, 0.875, 0.2321], ["Ge", 0.3778, 0.625, 0.2321], ["Si", 0.6223, 0.375, 0.2321], ["Ge", 0.8778, 0.125, 0.2321], ["Si", 0.6223, 0.875, 0.2321], ["Ge", 0.8778, 0.625, 0.2321], ["Si", 0.0027, 0.25, 0.1857], ["Ge", 0.2472, 0.0, 0.1857], ["Si", 0.0027, 0.75, 0.1857], ["Ge", 0.2472, 0.5, 0.1857], ["Si", 0.5027, 0.25, 0.1857], ["Ge", 0.7472, 0.0, 0.1857], ["Si", 0.5027, 0.75, 0.1857], ["Ge", 0.7472, 0.5, 0.1857], ["Si", 0.1223, 0.125, 0.1393], ["Ge", 0.3778, 0.375, 0.1393], ["Si", 0.1223, 0.625, 0.1393], ["Ge", 0.3778, 0.875, 0.1393], ["Si", 0.6223, 0.125, 0.1393], ["Ge", 0.8778, 0.375, 0.1393], ["Si", 0.6223, 0.625, 0.1393], ["Ge", 0.8778, 0.875, 0.1393], ["Si", 0.0057, 0.9974, 0.0931], ["Ge", 0.2532, 0.243, 0.0935], ["Si", 0.0069, 0.4973, 0.0912], ["Ge", 0.252, 0.7445, 0.0904], ["Si", 0.5093, 0.9938, 0.0919], ["Ge", 0.7517, 0.246, 0.0912], ["Si", 0.5069, 0.4976, 0.0939], ["Ge", 0.7534, 0.7442, 0.0912], ["Si", 0.132, 0.3694, 0.0476], ["Ge", 0.3902, 0.1226, 0.0469], ["Si", 0.1243, 0.8736, 0.0457], ["Ge", 0.3882, 0.6164, 0.0453], ["Si", 0.6223, 0.3718, 0.0468], ["Ge", 0.8857, 0.1209, 0.0452], ["Si", 0.6302, 0.8698, 0.0443], ["Ge", 0.8874, 0.6219, 0.0421], ["Si", 0.0265, 0.2338, 0.0018], ["Ge", 0.2419, 0.0162, 0.0012], ["Si", 0.9974, 0.7646, 0.9968], ["Ge", 0.2912, 0.4552, 0.0012], ["Si", 0.4995, 0.2556, 0.999], ["Ge", 0.7697, 0.9842, 0.9956], ["Si", 0.5237, 0.7293, 0.9994], ["Ge", 0.7292, 0.5122, 0.9979], ["N", 0.4936, 0.2506, 0.8702], ["O", 0.7486, 0.466, 0.9405], ["O", 0.2829, 0.9764, 0.9464], ["Zr", 0.7338, 0.5765, 0.7664], ["Zr", 0.4735, 0.672, 0.7397], ["Zr", 0.6824, 0.2688, 0.7221], ["Zr", 0.1021, 0.398, 0.8304], ["O", 0.3804, 0.3894, 0.4937], ["O", 0.6315, 0.5924, 0.7076], ["O", 0.5823, 0.0954, 0.699], ["Zr", 0.6467, 0.6068, 0.8983], ["Hf", 0.5987, 0.8808, 0.8235], ["N", 0.7367, 0.5288, 0.8432], ["Hf", 0.6288, 0.1258, 0.9023], ["N", 0.4763, 0.5044, 0.7846], ["O", 0.7108, 0.9308, 0.7719], ["O", 0.3089, 0.2245, 0.7896], ["Zr", 0.5087, 0.4935, 0.642], ["Hf", 0.2305, 0.8715, 0.7972], ["N", 0.6878, 0.8516, 0.6609], ["N", 0.0327, 0.2849, 0.7726], ["O", 0.3605, 0.0039, 0.661], ["N", 0.21, 0.269, 0.5263], ["N", 0.7478, 0.0114, 0.937], ["N", 0.5124, 0.9958, 0.8783], ["Zr", 0.7488, 0.3318, 0.5995], ["O", 0.5224, 0.8077, 0.564], ["O", 0.8755, 0.5688, 0.7136], ["O", 0.6079, 0.7203, 0.7829], ["O", 0.5331, 0.7399, 0.8671], ["O", 0.8868, 0.8703, 0.4799], ["O", 0.3085, 0.2225, 0.6082], ["Zr", 0.1726, 0.1999, 0.7353], ["N", 0.3733, 0.8932, 0.482], ["Hf", 0.4638, 0.1781, 0.6404], ["Zr", 0.8601, 0.8866, 0.6102], ["N", 0.3969, 0.3454, 0.9747], ["O", 0.2491, 0.006, 0.7545], ["O", 0.86, 0.0346, 0.6555], ["O", 0.9678, 0.0482, 0.8086], ["N", 0.9715, 0.2771, 0.9518], ["O", 0.9027, 0.8923, 0.7281], ["Zr", 0.6313, 0.6599, 0.5583], ["Zr", 0.8921, 0.8898, 0.7974], ["O", 0.4997, 0.3425, 0.5965], ["Zr", 0.0015, 0.7374, 0.7148], ["N", 0.9947, 0.2627, 0.8615], ["O", 0.9082, 0.7451, 0.6578], ["O", 0.0129, 0.5222, 0.7935], ["Zr", 0.8722, 0.887, 0.9079], ["Zr", 0.6416, 0.0821, 0.5573], ["Hf", 0.3969, 0.6017, 0.8397], ["O", 0.286, 0.7281, 0.8788], ["O", 0.7612, 0.9193, 0.8521], ["O", 0.1221, 0.5929, 0.7034], ["O", 0.8027, 0.7074, 0.9029], ["O", 0.0213, 0.8475, 0.5834], ["N", 0.6913, 0.5063, 0.6132], ["O", 0.0628, 0.7167, 0.9521], ["O", 0.7443, 0.2498, 0.8615], ["Zr", 0.2374, 0.644, 0.6503], ["Zr", 0.1861, 0.9642, 0.6427], ["O", 0.0613, 0.0848, 0.6074], ["O", 0.062, 0.3116, 0.6849], ["Zr", 0.4219, 0.0246, 0.7286], ["O", 0.58, 0.1853, 0.9622], ["O", 0.5473, 0.2647, 0.7747], ["O", 0.7137, 0.2474, 0.5312], ["Zr", 0.0847, 0.1583, 0.9096], ["O", 0.7789, 0.7263, 0.5898], ["Zr", 0.4016, 0.3601, 0.7469], ["O", 0.9698, 0.8015, 0.8544], ["Zr", 0.1424, 0.1131, 0.5501], ["Zr", 0.9598, 0.1926, 0.6509], ["Zr", 0.7473, 0.9767, 0.7068], ["O", 0.1431, 0.8106, 0.6758], ["O", 0.4611, 0.8418, 0.7091], ["O", 0.5066, 0.0229, 0.6007], ["O", 0.919, 0.2805, 0.5949], ["O", 0.7963, 0.2982, 0.669], ["O", 0.3227, 0.7885, 0.6197], ["Zr", 0.0309, 0.4485, 0.7286], ["Zr", 0.9021, 0.6301, 0.8487], ["O", 0.0122, 0.0019, 0.908], ["O", 0.5238, 0.3485, 0.6873], ["O", 0.5492, 0.6748, 0.6305], ["O", 0.3487, 0.7355, 0.7876], ["O", 0.0769, 0.8101, 0.7757], ["O", 0.53, 0.5382, 0.5216], ["Zr", 0.3611, 0.3739, 0.9038], ["O", 0.8698, 0.3896, 0.4855], ["N", 0.5028, 0.4926, 0.8809], ["O", 0.7085, 0.7028, 0.5022], ["O", 0.1165, 0.6023, 0.6051], ["O", 0.5473, 0.0583, 0.5012], ["O", 0.8881, 0.8578, 0.9808], ["O", 0.7985, 0.1487, 0.7459], ["O", 0.4705, 0.9898, 0.7925], ["Zr", 0.5081, 0.8597, 0.6388], ["O", 0.6468, 0.1867, 0.6151], ["O", 0.2227, 0.3923, 0.7404], ["O", 0.7761, 0.9769, 0.5618], ["N", 0.2253, 0.731, 0.5211], ["O", 0.3381, 0.5083, 0.6087], ["O", 0.2538, 0.9871, 0.574], ["O", 0.0504, 0.0394, 0.5016], ["Hf", 0.7446, 0.659, 0.655], ["O", 0.2513, 0.2177, 0.8851], ["Zr", 0.1599, 0.6071, 0.9075], ["Zr", 0.0679, 0.6926, 0.5528], ["Hf", 0.3375, 0.3623, 0.5682], ["O", 0.0032, 0.5727, 0.509], ["O", 0.7481, 0.3874, 0.7689], ["Zr", 0.598, 0.3738, 0.8313], ["Zr", 0.883, 0.3661, 0.9028], ["O", 0.3574, 0.1955, 0.7052], ["O", 0.621, 0.6313, 0.9762], ["O", 0.3839, 0.5736, 0.6911], ["O", 0.4573, 0.7928, 0.9582], ["O", 0.1348, 0.1371, 0.9831], ["N", 0.2439, 0.4999, 0.9464], ["O", 0.1105, 0.0828, 0.6876], ["Hf", 0.8943, 0.204, 0.804], ["Zr", 0.3829, 0.8765, 0.905], ["N", 0.0053, 0.5043, 0.8839], ["Zr", 0.38, 0.125, 0.8414], ["Zr", 0.3486, 0.8475, 0.5492], ["O", 0.8546, 0.7017, 0.7855], ["N", 0.2565, 0.4858, 0.8549], ["O", 0.2704, 0.9673, 0.8521]]}, "structure_after_r2scan": {"lattice_angstrom": [[11.106, 0.0, 0.0], [0.0, 11.106, 0.0], [0.0, 0.0, 29.904]], "sites_fractional": [["Si", 0.979, 0.9753, 0.4595], ["Ge", 0.2624, 0.2859, 0.4678], ["Si", 0.9643, 0.492, 0.4669], ["Ge", 0.2596, 0.7773, 0.4616], ["Si", 0.475, 0.9855, 0.46], ["Ge", 0.7589, 0.2766, 0.4721], ["Si", 0.4819, 0.4926, 0.4687], ["Ge", 0.771, 0.7749, 0.4569], ["Si", 0.1139, 0.3867, 0.4222], ["Ge", 0.3729, 0.1364, 0.4192], ["Si", 0.1176, 0.8764, 0.4138], ["Ge", 0.3763, 0.6277, 0.42], ["Si", 0.6162, 0.379, 0.4224], ["Ge", 0.8706, 0.1297, 0.4221], ["Si", 0.6178, 0.8815, 0.4161], ["Ge", 0.876, 0.6249, 0.4142], ["Si", 0.0026, 0.251, 0.3742], ["Ge", 0.2475, 0.0056, 0.3714], ["Si", 0.0028, 0.747, 0.3692], ["Ge", 0.2449, 0.5022, 0.3729], ["Si", 0.5035, 0.2521, 0.3724], ["Ge", 0.7463, 0.0056, 0.3716], ["Si", 0.5031, 0.7479, 0.3715], ["Ge", 0.7418, 0.4979, 0.3717], ["Si", 0.1223, 0.125, 0.325], ["Ge", 0.3778, 0.375, 0.325], ["Si", 0.1223, 0.625, 0.325], ["Ge", 0.3778, 0.875, 0.325], ["Si", 0.6223, 0.125, 0.325], ["Ge", 0.8778, 0.375, 0.325], ["Si", 0.6223, 0.625, 0.325], ["Ge", 0.8778, 0.875, 0.325], ["Si", 0.0027, 0.0, 0.2785], ["Ge", 0.2472, 0.25, 0.2785], ["Si", 0.0027, 0.5, 0.2785], ["Ge", 0.2472, 0.75, 0.2785], ["Si", 0.5027, 0.0, 0.2785], ["Ge", 0.7472, 0.25, 0.2785], ["Si", 0.5027, 0.5, 0.2785], ["Ge", 0.7472, 0.75, 0.2785], ["Si", 0.1223, 0.375, 0.2321], ["Ge", 0.3778, 0.125, 0.2321], ["Si", 0.1223, 0.875, 0.2321], ["Ge", 0.3778, 0.625, 0.2321], ["Si", 0.6223, 0.375, 0.2321], ["Ge", 0.8778, 0.125, 0.2321], ["Si", 0.6223, 0.875, 0.2321], ["Ge", 0.8778, 0.625, 0.2321], ["Si", 0.0027, 0.25, 0.1857], ["Ge", 0.2472, 0.0, 0.1857], ["Si", 0.0027, 0.75, 0.1857], ["Ge", 0.2472, 0.5, 0.1857], ["Si", 0.5027, 0.25, 0.1857], ["Ge", 0.7472, 0.0, 0.1857], ["Si", 0.5027, 0.75, 0.1857], ["Ge", 0.7472, 0.5, 0.1857], ["Si", 0.1223, 0.125, 0.1393], ["Ge", 0.3778, 0.375, 0.1393], ["Si", 0.1223, 0.625, 0.1393], ["Ge", 0.3778, 0.875, 0.1393], ["Si", 0.6223, 0.125, 0.1393], ["Ge", 0.8778, 0.375, 0.1393], ["Si", 0.6223, 0.625, 0.1393], ["Ge", 0.8778, 0.875, 0.1393], ["Si", 0.0034, 0.9984, 0.0931], ["Ge", 0.251, 0.245, 0.0939], ["Si", 0.0046, 0.4983, 0.0914], ["Ge", 0.2502, 0.7461, 0.0913], ["Si", 0.5068, 0.9954, 0.0922], ["Ge", 0.7502, 0.2476, 0.0918], ["Si", 0.5046, 0.4993, 0.0943], ["Ge", 0.7517, 0.7456, 0.0912], ["Si", 0.1296, 0.3716, 0.0474], ["Ge", 0.3863, 0.124, 0.0471], ["Si", 0.1216, 0.8728, 0.0458], ["Ge", 0.3839, 0.618, 0.0458], ["Si", 0.6184, 0.3717, 0.0472], ["Ge", 0.8817, 0.1218, 0.0452], ["Si", 0.6267, 0.8712, 0.0441], ["Ge", 0.8836, 0.6212, 0.0417], ["Si", 0.0241, 0.2337, 0.0029], ["Ge", 0.238, 0.0166, 0.0025], ["Si", 0.9918, 0.7656, 0.9974], ["Ge", 0.2863, 0.4599, 0.0014], ["Si", 0.4925, 0.2591, 0.9997], ["Ge", 0.7664, 0.9848, 0.9958], ["Si", 0.5188, 0.7302, 0.0001], ["Ge", 0.7232, 0.5127, 0.9989], ["N", 0.4851, 0.249, 0.8715], ["O", 0.7428, 0.4645, 0.9416], ["O", 0.2833, 0.9806, 0.9477], ["Zr", 0.7267, 0.5739, 0.7678], ["Zr", 0.4656, 0.6667, 0.7407], ["Zr", 0.6699, 0.262, 0.7238], ["Zr", 0.102, 0.3874, 0.8343], ["O", 0.3822, 0.3954, 0.4902], ["O", 0.6256, 0.5927, 0.7084], ["O", 0.5758, 0.087, 0.701], ["Zr", 0.6409, 0.6046, 0.8995], ["Hf", 0.5978, 0.8793, 0.8249], ["N", 0.7325, 0.5232, 0.8448], ["Hf", 0.623, 0.1271, 0.9041], ["N", 0.4631, 0.5021, 0.7841], ["O", 0.7099, 0.9223, 0.7728], ["O", 0.2928, 0.2305, 0.7911], ["Zr", 0.5069, 0.4927, 0.6426], ["Hf", 0.2148, 0.8534, 0.8088], ["N", 0.6858, 0.8479, 0.6617], ["N", 0.0293, 0.2823, 0.7758], ["O", 0.3539, 0.9946, 0.6609], ["N", 0.2243, 0.2626, 0.5263], ["N", 0.7461, 0.012, 0.9368], ["N", 0.5124, 0.9942, 0.8789], ["Zr", 0.7297, 0.3332, 0.5988], ["O", 0.521, 0.7994, 0.5624], ["O", 0.87, 0.5671, 0.7162], ["O", 0.5994, 0.7155, 0.785], ["O", 0.5239, 0.7401, 0.8686], ["O", 0.8921, 0.8695, 0.4795], ["O", 0.3369, 0.2349, 0.6086], ["Zr", 0.1613, 0.1936, 0.7354], ["N", 0.3695, 0.8927, 0.4812], ["Hf", 0.4564, 0.1525, 0.6457], ["Zr", 0.8531, 0.8838, 0.612], ["N", 0.3899, 0.3484, 0.975], ["O", 0.2469, 0.9878, 0.764], ["O", 0.8545, 0.0315, 0.6565], ["O", 0.9674, 0.0411, 0.807], ["N", 0.969, 0.275, 0.9526], ["O", 0.8977, 0.8853, 0.7283], ["Zr", 0.6328, 0.6555, 0.558], ["Zr", 0.8911, 0.8811, 0.7975], ["O", 0.5198, 0.3866, 0.5851], ["Zr", 0.0049, 0.736, 0.714], ["N", 0.9845, 0.2553, 0.8634], ["O", 0.9082, 0.7413, 0.6583], ["O", 0.0194, 0.5165, 0.7952], ["Zr", 0.8715, 0.8839, 0.9088], ["Zr", 0.6345, 0.0782, 0.5569], ["Hf", 0.3929, 0.6023, 0.8394], ["O", 0.2694, 0.7418, 0.8726], ["O", 0.7622, 0.9112, 0.8525], ["O", 0.1151, 0.585, 0.7006], ["O", 0.7983, 0.7044, 0.9031], ["O", 0.0274, 0.8601, 0.5904], ["N", 0.6988, 0.5068, 0.617], ["O", 0.0533, 0.7201, 0.9513], ["O", 0.7346, 0.2483, 0.8629], ["Zr", 0.2325, 0.6387, 0.6489], ["Zr", 0.1751, 0.9578, 0.6404], ["O", 0.0678, 0.1025, 0.6085], ["O", 0.038, 0.3002, 0.6888], ["Zr", 0.4038, 0.0047, 0.7317], ["O", 0.5735, 0.1863, 0.9637], ["O", 0.5346, 0.2613, 0.7769], ["O", 0.709, 0.2427, 0.5292], ["Zr", 0.0818, 0.1558, 0.9107], ["O", 0.7801, 0.7239, 0.5911], ["Zr", 0.3907, 0.3545, 0.747], ["O", 0.9757, 0.7942, 0.8555], ["Zr", 0.1409, 0.1139, 0.5488], ["Zr", 0.9441, 0.1921, 0.6491], ["Zr", 0.741, 0.9731, 0.7088], ["O", 0.1445, 0.8047, 0.6765], ["O", 0.4567, 0.8339, 0.7088], ["O", 0.5045, 0.0062, 0.6011], ["O", 0.9, 0.2793, 0.5943], ["O", 0.7732, 0.2847, 0.6679], ["O", 0.3188, 0.7839, 0.6178], ["Zr", 0.0272, 0.4457, 0.7311], ["Zr", 0.8979, 0.6245, 0.8506], ["O", 0.0105, 0.9982, 0.908], ["O", 0.5115, 0.3414, 0.687], ["O", 0.5484, 0.6694, 0.6286], ["O", 0.3416, 0.7371, 0.7875], ["O", 0.0707, 0.802, 0.776], ["O", 0.5334, 0.5537, 0.5135], ["Zr", 0.3551, 0.3776, 0.9045], ["O", 0.8677, 0.3924, 0.4849], ["N", 0.4986, 0.4912, 0.8801], ["O", 0.7243, 0.7046, 0.5057], ["O", 0.1117, 0.608, 0.602], ["O", 0.5437, 0.051, 0.5013], ["O", 0.8825, 0.8584, 0.9815], ["O", 0.7904, 0.1463, 0.7477], ["O", 0.4795, 0.9973, 0.793], ["Zr", 0.505, 0.8493, 0.639], ["O", 0.6161, 0.1916, 0.6116], ["O", 0.2152, 0.3823, 0.7331], ["O", 0.7734, 0.9787, 0.5636], ["N", 0.217, 0.7397, 0.521], ["O", 0.331, 0.5035, 0.61], ["O", 0.2529, 0.9903, 0.5736], ["O", 0.0519, 0.0408, 0.4996], ["Hf", 0.7466, 0.6545, 0.6575], ["O", 0.237, 0.2343, 0.8835], ["Zr", 0.1532, 0.6105, 0.9067], ["Zr", 0.0602, 0.7025, 0.552], ["Hf", 0.3513, 0.3697, 0.5659], ["O", 0.0047, 0.5759, 0.5083], ["O", 0.732, 0.3864, 0.7694], ["Zr", 0.5926, 0.3702, 0.8324], ["Zr", 0.8774, 0.3621, 0.9046], ["O", 0.3489, 0.1782, 0.7091], ["O", 0.6163, 0.6318, 0.9769], ["O", 0.3797, 0.5744, 0.6902], ["O", 0.45, 0.7901, 0.9586], ["O", 0.1305, 0.1365, 0.984], ["N", 0.2437, 0.5115, 0.9465], ["O", 0.1116, 0.0688, 0.6895], ["Hf", 0.8924, 0.1959, 0.8052], ["Zr", 0.381, 0.8806, 0.9054], ["N", 0.0025, 0.4978, 0.8855], ["Zr", 0.379, 0.1252, 0.8387], ["Zr", 0.3489, 0.8487, 0.549], ["O", 0.847, 0.6952, 0.7892], ["N", 0.2523, 0.4914, 0.856], ["O", 0.2704, 0.9777, 0.8555]]}, "definitions": "The barrier for holes is the channel's valence edge less the insulator's, and that for electrons is the insulator's conduction edge less the channel's. By our own rule, the glass's valence edge passes over one filled level for every 20 anions, which in oxides usually puts it 0.2 to 0.7 eV under the highest, and with nitrogen can put it further. Its conduction edge passes over up to as many empty levels that are spread over fewer than ten atoms.", "run_times": ["r²SCAN and HSE06 on the channel's crystal in our DFT code (8 atoms): 40 s on 16 vCPUs (AMD EPYC).", "melt, quench and vibrations of the glass with PET-MAD, 6 runs (99 atoms): 748 to 872 s each on 4 vCPUs (Intel Xeon).", "r²SCAN relaxation of the glass in our DFT code, 6 runs (99 atoms): 153 to 551 s each on 16 vCPUs (AMD EPYC, Intel Xeon).", "levels of the glass in our DFT code, once with HSE06 and twice with dielectric-dependent PBE0, 6 runs (99 atoms): 243 to 441 s each on 16 vCPUs (AMD EPYC).", "melt and quench of the insulator on the channel with PET-MAD, 10 runs (218 atoms): 1,100 to 1,561 s each on 16 vCPUs (AMD EPYC).", "r²SCAN relaxation of the stack in our DFT code, 10 runs (218 atoms): 206 to 440 s each on 16 vCPUs (AMD EPYC, Intel Xeon)."]}